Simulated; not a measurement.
{"formula": "Ca6ZrSe8", "space_group": "Fm-3m", "property": "large polarons", "method": {"name": "r²SCAN+rVV10, by Fröhlich's model and Feynman's solution of it, from the band masses, the Born charges and the vibrations at Γ, with the response to a field in r²SCAN", "program": "dft", "known_error": "In our tests on six simple semiconductors and halides, the electrons' coupling lay within 20% of the value that follows from measurements in five (listed by Devreese, arXiv:cond-mat/0004497) and was half of it in CuCl (whose measured phonon we took from memory), and holes, edges of d or f bands and compounds of Pb, Bi or Po weren't tested."}, "notes": ["Spin–orbit coupling is left out. Where an edge is made of the levels of Se, other than s levels, it can change that carrier's mass severalfold, and the other values change with the mass.", "Masses are in electron masses, at the polar phonons' energy from each band edge, and α is the Fröhlich coupling. The model leaves out short-range forces, which can trap a carrier whatever its α.", "The remaining notes are on the crystal's structure and ground state.", "The gap in r²SCAN+rVV10 is typically 20 to 30% too narrow, by our tests."], "values": {"electron_frohlich_coupling": 1.88, "electron_polaron_binding_meV": 61, "electron_polaron_mass_m_e": 1.1, "hole_frohlich_coupling": 1.9, "hole_polaron_binding_meV": 62, "hole_polaron_mass_m_e": 1.4, "mean_longitudinal_polar_phonon_meV": 32}, "structure": {"cell": {"a": 11.72}, "sites": [["Ca", "24d", 0, 0.25, 0.25], ["Zr", "4a", 0, 0, 0], ["Se", "8c", 0.25, 0.25, 0.25], ["Se", "24e", 0.2331, 0, 0]], "relaxed_in": "r²SCAN+rVV10", "starting_structure": "a calculated one, made by putting other elements into a structure from the Materials Project or the Crystallography Open Database and relaxing it with the learned potential PET-OMat"}, "ground_state": {"method": "r²SCAN+rVV10", "program": "dft", "energy_above_hull_meV_per_atom": 12, "magnetic_order": "none"}, "notes_on_the_results": {"notes": ["ε∞ is 5.40 and ε₀ is 12.1, and 1/ε∞ − 1/ε₀, as a mean over directions, is 0.102. The longitudinal polar modes that screen most lie at about 33 meV.", "Electrons, at Γ: the conductivity mass is 0.78, and α uses ⟨√m⟩² = 0.78, over 3 bands. Summed over the polar modes, α is 1.88, and with a mean phonon of 32 meV the length √(ħ/2mω) is 12.3 Å. The polaron is bound by 61.5 meV, and its mass is 1.1. The bands' mixing, which is left out, would make the polaron heavier. By direction and band, the masses run from about 0.47 to 3.0 or more, so one mass stands for them only roughly.", "Holes, at Γ: the conductivity mass is 1.0, and α uses ⟨√m⟩² = 0.80, over 3 bands. Summed over the polar modes, α is 1.90, and with a mean phonon of 32 meV the length √(ħ/2mω) is 12.2 Å. The polaron is bound by 62.0 meV, and its mass is 1.4. The bands' mixing, which is left out, would make the polaron heavier. By direction and band, the masses run from about 0.24 to 1.4 or more, so one mass stands for them only roughly."]}, "run_times": {"this_property": ["r²SCAN+rVV10 finite-difference Γ-point phonons with their ground state (15 atoms, 4×4×4 k-mesh): 39 s on 16 vCPUs (AMD EPYC).", "r²SCAN DFPT permittivity and Born charges with their ground state (15 atoms, 4×4×4 k-mesh, further k-points of its own for the field's response): 17 s on 16 vCPUs (AMD EPYC).", "r²SCAN+rVV10 single point with band energies (15 atoms, 3×3×3 k-mesh, bands at 49 k-points): 16 s on 16 vCPUs (Intel Xeon).", "Together these used 19 vCPU-minutes."]}}